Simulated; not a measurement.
{"formula": "Tl2Hg3Se4", "space_group": "C2/c", "property": "relaxed structure and ground state", "method": {"name": "revPBE", "program": "dft", "in_general": "The crystal is relaxed with density functional theory in a plane-wave PAW code, using revPBE, a GGA functional, with spin. DFT starts from a learned potential's guess (PET-MAD or PET-OMat) where that lies near the starting structure, and from the starting structure too where the guess goes far. A few collinear magnetic orders are tried wherever a moment survives, and the relaxation keeps the starting symmetry unless such an order lowers it. All this is at 0 K, for perfectly ordered crystals, without zero-point energy, spin–orbit coupling, a Hubbard U or long-range dispersion forces.", "caveats": ["Spin–orbit coupling, which is left out, may narrow this gap. In our tests on 202 insulators with thallium, pooled over methods from PBE and r²SCAN to hybrids and G₀W₀, it took 0.15 eV off the gap in the median, and up to 1.0."]}, "structure": {"cell": {"a": 13.58, "b": 6.936, "c": 18.123, "beta": 112.52}, "sites": [["Tl", "8f", 0.2123, -0.0318, 0.1055], ["Hg", "4e", 0, -0.0055, 0.25], ["Hg", "8f", 0.042, 0.5197, 0.6688], ["Se", "8f", 0.0818, 0.2071, 0.3885], ["Se", "8f", 0.16, 0.2479, 0.7397]], "relaxed_in": "revPBE", "starting_structure": "a measured one from the Crystallography Open Database", "before_relaxation": {"space_group": "C2/c", "cell": {"a": 11.977, "b": 6.926, "c": 13.203, "beta": 116.36}, "sites": [["Tl", "8f", 0.1648, 0.0865, 0.0456], ["Hg", "4e", 0, 0.1338, 0.25], ["Hg", "8f", 0.0625, 0.3835, 0.6529], ["Se", "8f", 0.0972, 0.3621, 0.4309], ["Se", "8f", 0.1828, 0.1018, 0.7631]]}}, "values": {"volume_Å3_per_atom": 43.8, "density_g_per_cm3": 5.59, "formation_energy_eV_per_atom": -0.226, "band_gap_eV": 1.82, "least_direct_gap_eV": 1.89, "magnetic_order": "none"}, "measured": ["The calculation began from the structure of COD 4000818 (Johnsen et al., Chemistry of Materials, 2011, doi:10.1021/cm2019857)."], "notes_on_the_results": {"notes": ["Relaxed Tl₂Hg₃Se₄: space group C2/c, 18 atoms in the primitive cell, 43.80 Å³ per atom, 5.59 g/cm³", "Neighbours: Tl has 3 Se (1 at 3.16, 1 at 3.30 and 1 at 3.32 Å) [distorted TlSe₃ trigonal pyramid; 1 more Se at 3.84 Å]. Hg1 has 4 Se (2 at 2.75 and 2 at 2.81 Å) [HgSe₄ tetrahedron, angles 106 to 115°]. Hg2 has 2 Se at 2.48 and 2.49 Å (173° apart). Se1 has 2 Hg at 2.48 and 2.75 Å (93° apart) and 1 Tl at 3.30 Å. Se2 has 2 Hg at 2.49 and 2.81 Å (97° apart) and 2 Tl at 3.16 and 3.32 Å. The shortest Hg–Hg distance is 3.54 Å.", "The strongest bonds, judged by their lengths, form layers, and the shortest contact between those is Tl–Se at 3.84 Å.", "DFT ends in this structure from a learned potential's guess, which lay near the starting structure.", "Formation energy: −0.226 eV per atom, from hcp Tl (space group P6_3/mmc), fcc Hg (space group Fm-3m; revPBE puts this form 1 meV per atom lower than α-Hg) and trigonal Se (space group P3_121).", "Magnetism: no moments survive from a start with parallel spins.", "Band gap (revPBE): 1.82 eV, indirect, from a point near k = (0.67, 0.44, −0.33) to a point near k = (0, 0.09, 0). The least direct gap is 1.89 eV, at the zone-boundary point k = (0.5, 0.5, 0). Spin–orbit coupling, which is left out, may narrow this gap. In our tests on 202 insulators with thallium, pooled over methods from PBE and r²SCAN to hybrids and G₀W₀, it took 0.15 eV off the gap in the median, and up to 1.0. Here k is in the reciprocal axes of the conventional cell."]}, "run_times": {"this_calculation": ["revPBE single point (18 atoms, 25 k-points, spin-polarised): 21 s on 4 vCPUs (AMD EPYC).", "revPBE relaxation, 3 runs (18 atoms): from 6 s (15 k-points, 2 steps) to 2.2 min (25 k-points, 21 steps) on 16 vCPUs (AMD EPYC), summing to 2.5 min.", "revPBE single point with band energies, 3 runs (18 atoms, 15 k-points): from 10 s (bands at 46 k-points) to 12 s (bands at 29 k-points) on 16 vCPUs (AMD EPYC), summing to 33 s.", "Together these used 49 vCPU-minutes."]}}